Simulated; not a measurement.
{"formula": "ScZrFeNi", "space_group": "P4mm", "property": "electric field gradients and quadrupole couplings", "method": {"name": "r²SCAN", "program": "our DFT code", "known_error": "In our tests on 74 crystals, none a known magnet or with a U, 83 quadrupole couplings lay typically 10% from the measured ones, but small ones can be far off, and in four salts with nearly degenerate d orbitals Fe's Mössbauer splittings were mostly 1.6 to 3 times too large."}, "notes": ["The gradients are for atoms at rest. Vzz is the tensor's principal value of largest size. A coupling is the size of eQVzz/h, for the isotope's tabulated quadrupole moment Q (Stone, IAEA, INDC(NDS)-0833, 2021).", "The gradient at Ni is less sure than the known error says. In our repeats of gradients over 0.3 × 10²¹ V/m² that passed our other checks, our DFT code's and VASP's sizes differed by over a quarter at 17 of 48 sites of Ni and 12 of 44 of Ir, against 4% of all others.", "The gradients are those of the magnetic state, whose order, uneven filling of the orbitals or slight distortion can give a site a gradient or an asymmetry that the structure's symmetry forbids. Where it makes a site's atoms differ, the largest is given. An NQR line leaves out the hyperfine field of that order, which would split it.", "The remaining notes are on the crystal's structure and ground state.", "r²SCAN puts the magnetic metals Cr, Fe and Co too low in energy beside many of their compounds, so one that has been made can seem unstable, most of all where that element is among its competing phases.", "r²SCAN can give a metal moments that are too large, or that the real one lacks, and can choose the wrong order."], "caution": "Some of these results are doubtful; see the notes after them.", "structure": {"cell": {"a": 3.186, "c": 6.314}, "sites": [["Sc", "1a", 0, 0, 0], ["Zr", "1a", 0, 0, 0.4904], ["Fe", "1b", 0.5, 0.5, 0.2576], ["Ni", "1b", 0.5, 0.5, 0.7421]], "relaxed_in": "r²SCAN", "starting_structure": "a calculated one from the Alexandria database"}, "values": {"sites": {"Sc": {"Vzz_1e21_V_per_m2": -0.14, "asymmetry": 0.0, "Vzz_axis": "along c (towards a neighbouring Zr)", "isotope": "45Sc", "quadrupole_coupling_size_MHz": 0.722, "highest_NQR_line_MHz": 0.155}, "Zr": {"Vzz_1e21_V_per_m2": 2.62, "asymmetry": 0.0, "isotope": "91Zr", "quadrupole_coupling_size_MHz": 11.2, "highest_NQR_line_MHz": 3.35}, "Fe": {"Vzz_1e21_V_per_m2": 0.85, "asymmetry": 0.0}, "Ni": {"Vzz_1e21_V_per_m2": -1.25, "asymmetry": 0.0, "isotope": "61Ni", "quadrupole_coupling_size_MHz": 4.88, "highest_NQR_line_MHz": 2.44}}}, "ground_state": {"method": "r²SCAN", "program": "our DFT code", "energy_above_hull_meV_per_atom": 117, "magnetic_order": "ferromagnetic"}, "notes_on_the_results": {"notes": ["At Zr, Fe and Ni, a coarser mesh of k-points may change the gradient by up to a quarter, or by 0.04 × 10²¹ V/m² where it is small."]}, "run_times": {"this_property": ["Our DFT code, r²SCAN single point with electric field gradients, 2 runs (4 atoms, spin-polarised): 54 s (5,832 k-points) and 3.5 min (15,552 k-points) on 16 vCPUs (AMD EPYC)."]}}